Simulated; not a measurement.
{"title": "A matched pair for the selective deposition of Mo: Mo(CO)₆, with MeSO₃H as the inhibitor, on TiN(100) and on Al₂O₃", "precursor": "Mo(CO)₆ [hexacarbonylmolybdenum]", "inhibitor": "MeSO₃H [methanesulfonic acid]", "co-reactant": "H₂ [hydrogen]", "series": ["Selective deposition: Mo(CO)₆ [hexacarbonylmolybdenum], after each inhibitor, on two surfaces. The first is bare TiN(100), and the second is amorphous Al₂O₃ with 7.2 OH per nm²"], "method": "Plane-wave PAW DFT, on periodic slabs. Learned potentials quenched any glass and proposed the poses and paths, and r²SCAN+rVV10 refined the lowest, so it gives the structures, bond lengths and charges. The other functionals' energies are single points on those structures, with hybrids only where the slab has a gap. A lower pose or path may exist, and only a few sorts of first reaction were searched. On a layer those were up to three sorts at what is left of the surface, and one attack on the inhibitor.", "known_errors": "Such calculations failed our test of whether they predict a measured selectivity. A kinetic rule, which we fixed beforehand, turned their energies into a call of growth on one surface, on the other, or with no selectivity. It was right for 22 of 50 published cases (44%), where always saying “no selectivity” is right for 25. Of the 25 selective cases it got 6 and had 3 backwards, and it called 9 of the other 25 selective. Where all the functionals agreed it was right for 19 of 38. On 24 further cases it got 11, as does that same guess. This tests the slabs, the energies and that rule together, and says nothing of any one energy's accuracy. The simpler comparisons of rates that are given here weren't tested themselves, and neither they nor the methods' agreement should be read as a forecast of whether or where a film grows. Each surface is one small, ideal patch, which is taken to stay as it is. A rate is that of the most reactive site that was found, however scarce, so a face with few such sites can seem as reactive as one with many. Steps, grain boundaries, dirt, later reactions, the precursor's decomposition in the gas and the growth of nuclei are left out, so a ratio of first steps' rates isn't a film's selectivity. This method's transition states missed our check against measurements: r²SCAN+rVV10 put 18 of 19, mostly of small molecules on silicon and metals, lower against the gas than experiments do, and was off by 0.38 eV on average (76% of their mean size, or 3.7 decades in a rate at 250 °C), and rev-vdW-DF2 by 0.30 eV (59%). A second check judged r²SCAN+rVV10's mean errors by pass marks that we fixed beforehand. Its measurements are mostly of small molecules, and its desorptions mostly of weakly bound ones, near 200 K. The 55 free-energy barriers to desorption from metals were 22% off, mostly too high, which passes, but is no better than guessing one value for all (rev-vdW-DF2 was 30% off, mostly too low, and misses). Without Au and Ag r²SCAN+rVV10's error is 32%, which would miss. The 31 on bare oxides and graphite were 18% off, which passes (rev-vdW-DF2 was 29% off, and misses). The 20 prefactors of desorption were 1.5 decades off, mostly too high, which only just passes, but is no better than guessing one value for all. The 16 free-energy barriers to a first reaction on metals were 26% off, mostly too low, which misses (rev-vdW-DF2 was 26% off, mostly too low, and misses). The 14 free-energy barriers to a layer's decomposition on metals were 51% off, mostly too high, which misses, and is no better than guessing one value for all (rev-vdW-DF2 was 50% off, and misses). The worst was four times too high, in a perfect layer that left its fragments no free site, and 3 more layers gave no value. The 10 chances that a precursor reacts at a collision were 4.2 decades off, too high in 8, which misses, and is no better than guessing one value for all (rev-vdW-DF2 was 4.0 decades off, too high in 8, and misses). About half of those references are our estimates from the dose that saturates a face, whereas the calculation is for its best site. The 12 chances that H₂ or CH₄ reacts at a collision with a metal were 1.6 decades off, too high in 12, which passes (rev-vdW-DF2 was 1.0 decades off, too high in 10, and passes). The 43 full layers' densities were 27% off, which misses. On metals the outcome was right for 42 of 43 molecules that react on heating, and 18 of 27 that leave whole, which misses. Another 5 of its slowest cases hadn't ended. No rate was checked for a precursor of Mo, Ru or Hf, on a native oxide, or for any precursor on a layer. The Al₂O₃ slab isn't in its lowest form. The values here count from the slab as it was prepared, unless they say otherwise.", "definitions": "Energies are electronic ones, in eV, with no zero-point term. A binding energy, a top and a reaction energy count from the surface and the molecule apart, and are negative where they lie lower. A reaction's top is its highest saddle, or what stands in for one, and its products may lie higher still. Its barrier is that top above the whole molecule's bound state, as it's given. No barrier was searched between that state and the gas or a path's start, so the desorption barrier is taken as the binding's size. A reaction's values are those of the site where its path was followed, and its product may lie lower at another. A table of the fastest reaction's rates takes each method's own fastest at each temperature. But on a layer each reaction's way in from the gas was followed too, and gives the top where it's the harder step. A layer's loss counts from the intact layer, with any co-reactant apart. It's that of one of the better-held molecules, so a weaker one may go sooner, and the last ones later. A method that has no value for it is given r²SCAN+rVV10's in the fates. Those and the uptakes are a freshly dosed layer's, before any co-reactant. A star marks what is bound to the surface, and ·H a molecule or ligand that has taken up a hydrogen.", "rates": {"about": "Rates are by transition-state theory, from each named method's energies on r²SCAN+rVV10's structures, with a value for each temperature. The spread is the range of the methods' logarithms. rev-vdW-DF2 and optB88-vdW are close kin, so their agreement shows little. Gases are ideal, with their translation, rigid rotation, symmetry number and spin. Calculated vibrations are r²SCAN+rVV10's harmonic ones, of the whole molecule and of the surface's light atoms that it engages. A small imaginary one counts as real, and any under 50 cm⁻¹ is raised to that. Estimated vibrations come from a rule of ours, which turns a gas's rigid motions into soft vibrations and is fitted to calculated ones, so their prefactors are only typical ones. On 919 calculated states, most of them outside that fit, it misses the free energy's thermal part by 12% on average (about 13-fold in a rate at 280 °C), and by far more with bulky ligands, so it's shifted to match a like calculated state where there is one. For a bulky precursor that is bonded or reacting on an insulator's layer, that shift instead comes from fits of ours to how tightly its structure is held, made on about 4,000 calculated states. With each face left out in turn, they miss those states' thermal part by 5% on average (about threefold in a rate at 250 °C). They're less sure in the most crowded states, and at a top that is no saddle. On a conductor's layer the same fits are used, and are less sure, since they were made on insulators. They're corrected there by half of their mean miss on the clean face, for that precursor or else for others. Every site is taken to cover 0.2 nm², to match the calculated one, to ignore its neighbours and to trap each molecule that strikes it while it's empty. Desorption follows from that by detailed balance. “At once” marks a constant over kT/h, about 10¹³ s⁻¹, where this theory fails and no spread is given. A reaction's rate is how fast an unreacted site is converted for good, if that were its only reaction. A product can fall back until its by-product leaves, or until a further step uses it up, which is assumed to take a second. Only the time that a site spends unreacted is counted, so a rate can exceed that step's. A reaction with no barrier, whose product lies below the bound molecule, is taken straight from the gas, with no wait as that molecule, so its rate is an upper limit. A layer's group that leaves as a molecule counts as lost only once it's in the gas. An H atom that splits off an arriving molecule on a metal is assumed not to return. The rate includes the wait for a molecule, so it can't exceed the collisions, and methods that all reach that limit may still differ on the barrier. Tunnelling, other conformers and a weakly bound molecule's free gliding are left out, so the spread isn't the whole error. These are single steps on an ideal face, and not rates of growth.", "celsius": [150, 250, 350], "pressures_Pa": {"precursor": 10, "inhibitor": 100, "co-reactant": 100}}, "surfaces": {"TiN(100)": {"is": "bare TiN(100)", "work_function_eV": {"r²SCAN+rVV10": 2.79}}, "Al₂O₃": {"is": "amorphous Al₂O₃ with 7.2 OH per nm²", "note": "This is one patch of 1.1 nm² of one glass, whose sites differ from each other and from other patches'.", "slab's_band_edges_from_the_vacuum_eV": {"r²SCAN+rVV10": {"highest_filled": -6.72, "lowest_empty": -2.14}, "HSE06-D3(BJ)": {"highest_filled": -7.6, "lowest_empty": -1.92}}}}, "precursor_on_the_clean_surfaces": {"TiN(100)": {"cell": "1.16 nm², 104 atoms before the gas, 3×3 k-points and 540 eV", "whole_molecule": {"held_by": "2 bonds between its C and the face's Ti and 4 bonds between its O and the face's Ti", "shortest_distances_Å": {"its C to the face's Ti": 2.12, "its O to the face's Ti": 2.11}, "its_most_stretched_bond": "Mo–C, by 9%", "bader_charge_of_the_bound_molecule_e": -1.31, "binding_energy_eV": {"r²SCAN+rVV10": -1.66, "rev-vdW-DF2": -1.1, "optB88-vdW": -1.33, "spread": "0.56 eV (34%)"}, "vibrations": "calculated", "desorption": {"log10_prefactor_per_second_at_250_C": 19.5, "log10_rate_constant_per_second": {"r²SCAN+rVV10": [0.3, 4.0, 6.5], "rev-vdW-DF2": [7.0, 9.4, 11.0], "optB88-vdW": [4.2, 7.2, 9.1], "spread": [6.7, 4.5]}}}, "fastest_reaction_by_r²SCAN+rVV10_at_250_C": {"equation": "Mo(CO)₆ → Mo(CO)₅* + CO* (one of its paths)", "doubts": ["Some of these results are doubtful; see the notes after them."], "sort": "scission of its Mo–CO bond", "lengths_at_its_top_Å": {"Mo–C, parting": 2.5}, "bader_charge_of_the_gas's_atoms_at_its_end_e": -1.59, "barrier_eV": {"r²SCAN+rVV10": 0.57, "rev-vdW-DF2": 0.53, "optB88-vdW": 0.51, "spread": "0.06 eV (11%)"}, "top_eV": {"r²SCAN+rVV10": -1.09, "rev-vdW-DF2": -0.57, "optB88-vdW": -0.82, "spread": "0.52 eV (48%)"}, "reaction_energy_eV": {"r²SCAN+rVV10": -2.49, "rev-vdW-DF2": -1.81, "optB88-vdW": -2.11, "spread": "0.68 eV (27%)"}, "vibrations": "calculated", "log10_prefactor_per_second_at_250_C": 13.7, "notes_on_the_results": {"doubts": ["Its saddle is DFT's version of a proposed path's top, and wasn't joined to the reactants and the product, so a higher one may lie on the way.", "Its reaction energy is that of a lower form of the product, to which no way was calculated."]}}, "log10_rate_of_the_fastest_reaction_per_site_per_second": {"r²SCAN+rVV10": [4.2, 4.2, 3.8], "rev-vdW-DF2": [4.1, 1.4, -1.3], "optB88-vdW": [4.2, 3.9, 1.1], "spread": [0.1, 2.8, 5.1]}, "other_reactions": [{"equation": "Mo(CO)₆ → MoC₆O₆*, with new covalent bonds", "no_result": "DFT followed it, but its top, its product or its rate was unsound, so its values are left out. As calculated it wasn't clearly faster than those that are given, though it might be."}, {"equation": "Mo(CO)₆ → Mo(CO)₅* + CO* (one of its paths)", "doubts": ["Some of these results are doubtful; see the notes after them."], "r²SCAN+rVV10": {"top_eV": -0.45, "reaction_energy_eV": -2.49}, "notes_on_the_results": {"doubts": ["Its saddle is very loose, or another motion's.", "Its reaction energy is that of a lower form of the product, to which no way was calculated."]}}]}, "Al₂O₃": "It isn't given here."}, "inhibitor_on_the_clean_surfaces": {"TiN(100)": {"cell": "1.16 nm², 104 atoms before the gas, 3×3 k-points and 540 eV", "whole_molecule": {"held_by": "2 bonds between its O and the face's Ti", "shortest_distances_Å": {"its O to the face's Ti": 2.34}, "bader_charge_of_the_bound_molecule_e": -0.06, "binding_energy_eV": {"r²SCAN+rVV10": -0.97, "rev-vdW-DF2": -0.8, "optB88-vdW": -0.92, "spread": "0.17 eV (18%)"}, "vibrations": "calculated", "desorption": {"log10_prefactor_per_second_at_250_C": 17.1, "log10_rate_constant_per_second": {"r²SCAN+rVV10": [6.6, 8.6, 9.9], "rev-vdW-DF2": [8.6, 10.2, 11.3], "optB88-vdW": [7.1, 9.1, 10.3], "spread": [2.0, 1.6, 1.4]}}}, "fastest_reaction_by_r²SCAN+rVV10_at_250_C": {"equation": "MeSO₃H → O₃SMe* + H*, by O–H scission, with the H going to the face's N", "doubts": ["Some of these results are doubtful; see the notes after them."], "sort": "scission of its O–H bond at the face's N", "bader_charge_of_the_gas's_atoms_at_its_end_e": -0.45, "reaction_energy_eV": {"r²SCAN+rVV10": -2.48, "rev-vdW-DF2": -2.11, "optB88-vdW": -2.27, "spread": "0.37 eV (15%)"}, "vibrations": "calculated", "notes_on_the_results": {"doubts": ["No barrier was found on the path to its product, so its rate is an upper limit."]}}, "other_reactions": [{"equation": "MeSO₃H → CH₃SO₂* + HO*", "r²SCAN+rVV10": {"reaction_energy_eV": -4.11}, "notes_on_the_results": {"doubts": ["No path was found."]}}]}, "Al₂O₃": {"cell": "1.11 nm², 111 atoms before the gas, 1×1 k-points and 540 eV", "whole_molecule": {"held_by": "1 bond between its O and the face's Al and 1 hydrogen bond between its H and the face's O", "shortest_distances_Å": {"its O to the face's Al": 1.93, "its H to the face's O": 1.39}, "its_most_stretched_bond": "O–H, by 11%", "bader_charge_of_the_bound_molecule_e": -0.1, "binding_energy_eV": {"r²SCAN+rVV10": -1.47, "rev-vdW-DF2": -1.33, "optB88-vdW": -1.43, "HSE06-D3(BJ)": -1.45, "ωB97M-V": -1.41, "spread": "0.14 eV (10%)"}, "vibrations": "calculated", "desorption": {"log10_prefactor_per_second_at_250_C": 18.5, "log10_rate_constant_per_second": {"r²SCAN+rVV10": [1.4, 4.7, 6.9], "rev-vdW-DF2": [3.1, 6.1, 8.0], "optB88-vdW": [1.9, 5.1, 7.2], "HSE06-D3(BJ)": [1.6, 4.9, 7.1], "ωB97M-V": [2.1, 7.4]}}}, "fastest_reaction_by_r²SCAN+rVV10_at_250_C": {"equation": "OH* + MeSO₃H → O₃SMe* + H₂O (one of its paths)", "sort": "condensation of its O–H with the face's O–H group", "lengths_at_its_top_Å": {"O–H, parting": 1.99, "H–O, forming": 0.96, "Al–O, forming": 2.41}, "barrier_eV": {"r²SCAN+rVV10": 0.08, "rev-vdW-DF2": 0.17, "optB88-vdW": 0.13, "HSE06-D3(BJ)": 0.08, "ωB97M-V": -0.05, "spread": "0.22 eV"}, "top_eV": {"r²SCAN+rVV10": -1.39, "rev-vdW-DF2": -1.16, "optB88-vdW": -1.31, "HSE06-D3(BJ)": -1.37, "ωB97M-V": -1.46, "spread": "0.30 eV (22%)"}, "reaction_energy_with_the_by_product_in_the_gas_eV": {"r²SCAN+rVV10": -1.38, "rev-vdW-DF2": -1.18, "optB88-vdW": -1.31, "HSE06-D3(BJ)": -1.46, "ωB97M-V": -1.51, "spread": "0.33 eV (24%)"}, "desorption_barrier_of_the_by_product_eV": {"r²SCAN+rVV10": 0.9, "rev-vdW-DF2": 0.78, "optB88-vdW": 0.83, "HSE06-D3(BJ)": 0.8, "ωB97M-V": 0.87, "spread": "0.12 eV (13%)"}, "vibrations": "calculated and estimated", "log10_prefactor_per_second_at_250_C": 11.9}, "other_reactions": [{"equation": "MeSO₃H → O₃SMe* + H*, by O–H scission", "r²SCAN+rVV10": {"reaction_energy_eV": -1.65}, "notes_on_the_results": {"doubts": ["No barrier was found.", "At 250 °C its product mostly falls back."]}}, {"equation": "OH* + MeSO₃H → O₃SMe* + H₂O (one of its paths)", "r²SCAN+rVV10": {"reaction_energy_with_the_by_product_in_the_gas_eV": -0.35}, "notes_on_the_results": {"doubts": ["No barrier was found."]}}]}}, "inhibitor_layers": {"TiN(100)": {"form": "a layer of CH₃SO₃ from MeSO₃H, held by O–Ti bonds (MeSO₃H → CH₃SO₃* + ½ H₂)", "doubts": ["Some of these results are doubtful; see the notes after them."], "molecules_in_the_cell": 10, "molecules_per_nm2": 5.6, "height_Å": 4.5, "bonds_to_the_face": {"O–Ti": {"for_each_molecule": 2.0, "mean_Å": 2.04}}, "share_of_the_face_hidden_from_above": 1.0, "widest_opening_from_above_Å": 0.0, "widest_opening_with_one_missing_Å": 3.0, "energy_of_adding_the_first_eV": {"r²SCAN+rVV10": -3.04, "rev-vdW-DF2": -2.67, "optB88-vdW": -2.86, "spread": "0.37 eV (12%)"}, "loss_by_heat": {"equation": "CH₃O₃S* → CH₃O₂S* + O*", "doubts": ["An acid's layer on a metal may also decompose by C–H scission, which wasn't searched, and so may go far sooner than this.", "Some of these results are doubtful; see the notes after them."], "top_eV": {"r²SCAN+rVV10": 2.05, "rev-vdW-DF2": 1.81, "optB88-vdW": 1.69, "spread": "0.36 eV (18%)"}, "reaction_energy_eV": {"r²SCAN+rVV10": 1.74, "rev-vdW-DF2": 1.55, "optB88-vdW": 1.37, "spread": "0.37 eV (21%)"}, "vibrations": "calculated and estimated", "log10_rate_of_crossing_its_top_per_molecule_per_second": {"r²SCAN+rVV10": [-10.2, -5.6, -2.5], "rev-vdW-DF2": [-7.3, -3.3, -0.5], "optB88-vdW": [-5.9, -2.1, 0.4], "spread": [4.3, 3.5, 2.9]}, "notes_on_the_results": {"doubts": ["By r²SCAN+rVV10 at 250 °C its product mostly falls back, so its rate of crossing is an upper limit on its decomposing by this path.", "In CH₃O₃S* → CH₃O₂S* + O* nothing was followed to the gas. Its products lie where the path ended, which may be far above their lowest places. So the molecule may decompose nearly as fast as it crosses that top."]}}, "loss_by_H₂": {"equation": "CH₃O₃S* + H₂ → MeSO₃H + H*", "top_eV": {"r²SCAN+rVV10": 2.6, "rev-vdW-DF2": 2.56, "optB88-vdW": 2.61, "spread": "0.05 eV (2%)"}, "reaction_energy_with_the_by_product_in_the_gas_eV": {"r²SCAN+rVV10": 3.37, "rev-vdW-DF2": 3.03, "optB88-vdW": 3.29, "spread": "0.34 eV (10%)"}, "vibrations": "calculated", "log10_rate_per_molecule_per_second": {"r²SCAN+rVV10": [-30.3, -22.6, -17.8], "rev-vdW-DF2": [-27.3, -21.3, -17.3], "optB88-vdW": [-29.4, -22.1, -17.7], "spread": [3.0, 1.3, 0.5]}}, "notes_on_the_results": {"doubts": ["The program warned of the cell with 11 molecules (density in vacuum)."]}}}, "precursor_on_a_full_layer": {"TiN(100)": {"cell": "1.78 nm², with 240 atoms in the slab and its layer, 2×2 k-points and a cutoff of 540 eV", "not_searched": ["The clean face's reaction Mo(CO)₆ → MoC₆O₆*, with new covalent bonds wasn't searched here."], "whole_molecule": {"held_by": "no bond or hydrogen bond, going by distances", "shortest_distances_Å": {"its O to an inhibitor's H": 2.55}, "height_of_its_Mo_above_the_undisturbed_layer's_highest_heavy_atom_Å": 4.3, "bader_charge_of_the_bound_molecule_e": -0.01, "binding_energy_eV": {"r²SCAN+rVV10": -0.36, "rev-vdW-DF2": -0.29, "optB88-vdW": -0.47, "spread": "0.18 eV (50%)"}, "vibrations": "estimated", "desorption": {"log10_rate_constant_per_second": {"r²SCAN+rVV10": ["at once", "at once", "at once"], "rev-vdW-DF2": ["at once", "at once", "at once"], "optB88-vdW": [12.2, 13.0, "at once"]}}}, "fastest_reaction_by_r²SCAN+rVV10_at_250_C": {"equation": "[CH₃O₃S]* + Mo(CO)₆ → [CH₃O₃S]Mo(CO)₅* + CO, where the inhibitor's group is in square brackets", "doubts": ["Its by-product was started where a simple model of dispersion holds it well, so it may bind more strongly elsewhere on the surface."], "sort": "an attack at a lone pair of the inhibitor's O", "lengths_at_its_top_Å": {"Mo–C, parting": 3.24, "Mo–O, forming": 3.26}, "barrier_eV": {"r²SCAN+rVV10": 1.49, "rev-vdW-DF2": 1.53, "optB88-vdW": 1.44, "spread": "0.09 eV (6%)"}, "reaction_energy_with_the_by_product_in_the_gas_eV": {"r²SCAN+rVV10": 0.77, "rev-vdW-DF2": 0.9, "optB88-vdW": 0.67, "spread": "0.23 eV (30%)"}, "desorption_barrier_of_the_by_product_eV": {"r²SCAN+rVV10": 0.16, "rev-vdW-DF2": 0.14, "optB88-vdW": 0.21, "spread": "0.07 eV (44%)"}, "vibrations": "estimated", "log10_prefactor_per_second_at_250_C": 11.9}, "log10_rate_of_the_fastest_reaction_per_site_per_second": {"r²SCAN+rVV10": [-14.4, -11.7, -9.9], "rev-vdW-DF2": [-15.8, -12.9, -10.9], "optB88-vdW": [-12.5, -10.3, -8.7], "spread": [3.3, 2.6, 2.2]}}, "Al₂O₃": {"cell": "1.11 nm², with 135 atoms in the slab and its layer, 1×1 k-points and a cutoff of 540 eV", "whole_molecule": {"held_by": "no bond or hydrogen bond, going by distances", "shortest_distances_Å": {"its O to an inhibitor's H": 2.32}, "height_of_its_Mo_above_the_undisturbed_layer's_highest_heavy_atom_Å": 1.2, "bader_charge_of_the_bound_molecule_e": -0.01, "binding_energy_eV": {"r²SCAN+rVV10": -0.52, "rev-vdW-DF2": -0.32, "optB88-vdW": -0.65, "HSE06-D3(BJ)": -0.55, "ωB97M-V": -0.61, "spread": "0.33 eV (63%)"}, "vibrations": "estimated", "desorption": {"log10_prefactor_per_second_at_250_C": 16.4, "log10_rate_constant_per_second": {"r²SCAN+rVV10": [11.6, 12.5, "at once"], "rev-vdW-DF2": ["at once", "at once", "at once"], "optB88-vdW": [9.9, 11.2, 12.0], "HSE06-D3(BJ)": [11.2, 12.2, 12.9], "ωB97M-V": [10.4, 11.6, 12.4]}}}, "fastest_reaction_by_r²SCAN+rVV10_at_250_C": {"equation": "[CH₃O₃S]* + Mo(CO)₆ → [CH₃O₃S]Mo(CO)₅* + CO, where the inhibitor's group is in square brackets", "sort": "an attack at a lone pair of the inhibitor's O", "lengths_at_its_top_Å": {"Mo–C, parting": 2.93, "Mo–O, forming": 2.74}, "barrier_eV": {"r²SCAN+rVV10": 1.44, "rev-vdW-DF2": 1.36, "optB88-vdW": 1.46, "HSE06-D3(BJ)": 1.44, "ωB97M-V": 1.45, "spread": "0.10 eV (7%)"}, "reaction_energy_with_the_by_product_in_the_gas_eV": {"r²SCAN+rVV10": 0.65, "rev-vdW-DF2": 0.77, "optB88-vdW": 0.58, "HSE06-D3(BJ)": 0.63, "ωB97M-V": 0.49, "spread": "0.28 eV (43%)"}, "desorption_barrier_of_the_by_product_eV": {"r²SCAN+rVV10": 0.2, "rev-vdW-DF2": 0.18, "optB88-vdW": 0.25, "HSE06-D3(BJ)": 0.24, "ωB97M-V": 0.2, "spread": "0.07 eV (35%)"}, "vibrations": "calculated and estimated", "log10_prefactor_per_second_at_250_C": 13.5}, "log10_rate_of_the_fastest_reaction_per_site_per_second": {"r²SCAN+rVV10": [-10.9, -8.6, -7.1], "rev-vdW-DF2": [-12.1, -9.6, -7.9], "optB88-vdW": [-9.4, -7.4, -6.0], "HSE06-D3(BJ)": [-10.4, -8.2, -6.7], "ωB97M-V": [-9.8, -7.8, -6.3], "spread": [2.7, 2.2, 1.9]}, "other_reactions": [{"equation": "Mo(CO)₆ → Mo(CO)₅* + CO", "doubts": ["Some of these results are doubtful; see the notes after them."], "r²SCAN+rVV10": {"reaction_energy_with_the_by_product_in_the_gas_eV": 1.81}, "notes_on_the_results": {"doubts": ["Its saddle wasn't followed down to the reactants and the products.", "Other bonds changed too, or an inhibitor was pushed up, and the energies include that."]}}]}}, "precursor_on_a_layer_with_one_molecule_missing": {"TiN(100)": {"cell": "1.78 nm², with 232 atoms in the slab and its layer, 2×2 k-points and a cutoff of 540 eV", "not_searched": ["The clean face's reaction Mo(CO)₆ → MoC₆O₆*, with new covalent bonds wasn't searched here."], "whole_molecule": {"held_by": "no bond or hydrogen bond, going by distances", "shortest_distances_Å": {"its O to the face's Ti": 3.55}, "height_of_its_Mo_above_the_undisturbed_layer's_highest_heavy_atom_Å": 2.2, "bader_charge_of_the_bound_molecule_e": -0.02, "binding_energy_eV": {"r²SCAN+rVV10": -0.85, "rev-vdW-DF2": -0.67, "optB88-vdW": -0.99, "spread": "0.32 eV (38%)"}, "vibrations": "estimated", "desorption": {"log10_prefactor_per_second_at_250_C": 16.4, "log10_rate_constant_per_second": {"r²SCAN+rVV10": [7.6, 9.3, 10.4], "rev-vdW-DF2": [9.8, 11.1, 11.9], "optB88-vdW": [6.0, 8.0, 9.3], "spread": [3.8, 3.1, 2.6]}}}, "fastest_reaction_by_r²SCAN+rVV10_at_250_C": {"equation": "[CH₃O₃S]* + Mo(CO)₆ → [CH₃O₃S]Mo(CO)₅* + CO, where the inhibitor's group is in square brackets", "sort": "an attack at a lone pair of the inhibitor's O", "lengths_at_its_top_Å": {"Mo–C, parting": 2.99, "Mo–O, forming": 2.89}, "barrier_eV": {"r²SCAN+rVV10": 1.46, "rev-vdW-DF2": 1.44, "optB88-vdW": 1.42, "spread": "0.04 eV (3%)"}, "reaction_energy_with_the_by_product_in_the_gas_eV": {"r²SCAN+rVV10": 0.62, "rev-vdW-DF2": 0.74, "optB88-vdW": 0.52, "spread": "0.22 eV (35%)"}, "desorption_barrier_of_the_by_product_eV": {"r²SCAN+rVV10": 0.92, "rev-vdW-DF2": 0.82, "optB88-vdW": 0.91, "spread": "0.10 eV (11%)"}, "vibrations": "estimated", "log10_prefactor_per_second_at_250_C": 11.8}, "log10_rate_of_the_fastest_reaction_per_site_per_second": {"r²SCAN+rVV10": [-8.3, -6.9, -5.9], "rev-vdW-DF2": [-10.3, -8.5, -7.2], "optB88-vdW": [-6.2, -5.2, -4.4], "spread": [4.1, 3.3, 2.8]}}, "Al₂O₃": {"cell": "1.11 nm², with 129 atoms in the slab and its layer, 1×1 k-points and a cutoff of 540 eV", "whole_molecule": {"held_by": "no bond or hydrogen bond, going by distances", "shortest_distances_Å": {"its O to the face's Al": 2.96}, "height_of_its_Mo_above_the_undisturbed_layer's_highest_heavy_atom_Å": 0.6, "bader_charge_of_the_bound_molecule_e": -0.03, "binding_energy_eV": {"r²SCAN+rVV10": -0.75, "rev-vdW-DF2": -0.52, "optB88-vdW": -0.84, "HSE06-D3(BJ)": -0.76, "ωB97M-V": -0.83, "spread": "0.32 eV (43%)"}, "vibrations": "estimated", "desorption": {"log10_prefactor_per_second_at_250_C": 16.4, "log10_rate_constant_per_second": {"r²SCAN+rVV10": [8.8, 10.3, 11.3], "rev-vdW-DF2": [11.6, 12.5, "at once"], "optB88-vdW": [7.8, 9.5, 10.6], "HSE06-D3(BJ)": [8.7, 10.2, 11.2], "ωB97M-V": [7.8, 9.5, 10.6], "spread": [3.8, 3.0, null]}}}, "fastest_reaction_by_r²SCAN+rVV10_at_250_C": {"equation": "[CH₃O₃S]* + Mo(CO)₆ → [CH₃O₃S]Mo(CO)₅* + CO, where the inhibitor's group is in square brackets", "sort": "an attack at a lone pair of the inhibitor's O", "lengths_at_its_top_Å": {"Mo–C, parting": 2.89, "Mo–O, forming": 2.75}, "barrier_eV": {"r²SCAN+rVV10": 1.5, "rev-vdW-DF2": 1.41, "optB88-vdW": 1.42, "HSE06-D3(BJ)": 1.44, "ωB97M-V": 1.48, "spread": "0.09 eV (6%)"}, "reaction_energy_with_the_by_product_in_the_gas_eV": {"r²SCAN+rVV10": 0.28, "rev-vdW-DF2": 0.44, "optB88-vdW": 0.14, "HSE06-D3(BJ)": 0.23, "ωB97M-V": 0.11, "spread": "0.33 eV (118%)"}, "desorption_barrier_of_the_by_product_eV": "The products lie under 0.1 eV higher apart than where the path ended, which may be a strained state.", "vibrations": "calculated and estimated", "log10_prefactor_per_second_at_250_C": 12.9}, "log10_rate_of_the_fastest_reaction_per_site_per_second": {"r²SCAN+rVV10": [-9.4, -7.5, -6.3], "rev-vdW-DF2": [-11.1, -9.0, -7.4], "optB88-vdW": [-7.5, -6.0, -5.0], "HSE06-D3(BJ)": [-8.6, -6.9, -5.7], "ωB97M-V": [-8.2, -6.5]}}}}